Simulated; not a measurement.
{"formula": "EuFe4Al8", "space_group": "I4/mmm", "property": "magnetic ordering temperature, exchange couplings and magnons", "method": {"name": "r²SCAN+U (U = 5.4 eV on Eu) linear response, with a classical Monte Carlo", "program": "The DFT code and UppASD 6.0.2"}, "notes": ["The spins are turned slightly, with all the electrons free to relax, and the energy is mapped on E = −Σ J e·e over pairs of unit vectors, so a positive J favours parallel spins.", "The Curie–Weiss temperature is much rougher than an ordering temperature, and can have the wrong sign where couplings compete.", "A coupling's neighbours are the number of such pairs that an atom of its first site has, on average.", "The remaining notes are on the crystal's structure and ground state.", "r²SCAN puts Eu's filled 4f levels too high, which narrows the gap of a compound of divalent Eu or closes it, and its volume can be 5% too small. It also binds trivalent Eu too weakly, by about 0.6 eV for each Eu atom beyond its usual error, in our test against measurement.", "r²SCAN can give a metal moments that are too large, or that the real one lacks, and can choose the wrong order."], "values": {"curie_temperature_K": null, "mean_field_temperature_K": null, "curie_weiss_temperature_K": 163, "model_keeps_the_order": true, "magnon_bandwidth_meV": 461, "mean_spins_with_what_they_induce_μB": {"Eu": 7.17, "Fe": 2.01}, "chief_couplings": [{"pair": "Fe–Fe", "distance_Å": 2.51, "neighbours": 2, "spins": "parallel", "J_meV": 80.2}, {"pair": "Fe–Fe", "distance_Å": 4.4, "neighbours": 4, "spins": "parallel", "J_meV": -23.2}, {"pair": "Fe–Fe", "distance_Å": 5.06, "neighbours": 4, "spins": "parallel", "J_meV": 20.2}, {"pair": "Fe–Fe", "distance_Å": 5.06, "neighbours": 4, "spins": "parallel", "J_meV": 1.6}, {"pair": "Fe–Fe", "distance_Å": 6.22, "neighbours": 2, "spins": "parallel", "J_meV": 9.7}, {"pair": "Fe–Fe", "distance_Å": 6.22, "neighbours": 2, "spins": "parallel", "J_meV": -1.0}, {"pair": "Eu–Fe", "distance_Å": 3.35, "neighbours": 8, "spins": "opposed", "J_meV": -8.0}, {"pair": "Eu–Fe", "distance_Å": 4.88, "neighbours": 8, "spins": "opposed", "J_meV": 5.9}]}, "measured": ["The measured magnetic order of its Fe atoms is antiferromagnetic, with the Eu moments also ordered, from susceptibility and Mössbauer spectra, at low temperature (Felner and Nowik, Solid State Communications, 1978).", "The measured Néel temperature of its Fe atoms is 140 K, from susceptibility and Mössbauer spectra (Felner and Nowik, Solid State Communications, 1978).", "A real order can be non-collinear, or repeat over a longer distance than any of the few arrangements that are calculated.", "Measured: Curie-Weiss temperature -148 K (ThMn12 type)."], "structure": {"cell": {"a": 8.8, "c": 5.015}, "sites": [["Eu", "2a", 0, 0, 0], ["Fe", "8f", 0.25, 0.25, 0.25], ["Al", "8i", 0.3421, 0, 0], ["Al", "8j", 0.2747, 0.5, 0]], "relaxed_in": "r²SCAN", "starting_structure": "a calculated one from the Materials Project"}, "ground_state": {"method": "r²SCAN", "program": "dft", "energy_above_hull_meV_per_atom": 0, "magnetic_order": "ferrimagnetic"}, "notes_on_the_results": {"notes": ["Europium's couplings are weak, so they can be sensitive to the PAW data, to the U, and to the orbitals on which that acts, which here are orthogonalised pseudo-atomic ones.", "In this calculation it is a metal.", "All of one atom's couplings add up to: Eu +21.6, Fe +195 meV. In such a sum each counts as positive where it favours this order. The model fades them out between 12 and 24 Å, and each sum is of the faded ones, though the chief couplings are given whole. In the model, parallel spins lie 6.7 meV per spin above this order, with the structure held.", "In the model this order is stable against every small turn, so no spiral, canting or other order lies lower.", "In a classical Monte Carlo (UppASD) it orders at 357 K, against 747 K in mean field. Couplings that oppose this order cancel 50% of those that favour it. The Monte Carlo's figure is sensitive to errors in that share. In a ferrimagnet the Curie–Weiss temperature describes only the susceptibility far above the transition, and says little about the transition itself. But the spins that order there have next to no net moment, which lies on others that would order lower, so that is no Curie temperature.", "The magnons are from linear spin-wave theory without anisotropy, and the long waves' energy doesn't go as the square of their wavevector, so no stiffness is given for them. The higher magnons would be broadened by the electrons' spin flips.", "The response is on a k-mesh of 648 points, with a smearing of 0.1 eV.", "A metal's distant couplings converge slowly. In our test on 142 metals of up to 16 atoms, by the force theorem, a k-mesh 1.5 times as fine, with the couplings faded out by 36 Å, changed the mean-field temperature by a median 1%. It changed those stiffnesses and magnon speeds that we would give as values by a median 3%, and one in ten by over 14%, and it reversed the order's stability against small turns in 9 of the metals."]}, "run_times": {"this_property": ["r²SCAN+U single point (13 atoms, 81 k-points, spin-polarised, light settings): 13 s on 4 vCPUs (AMD EPYC).", "r²SCAN+U single point with exchange couplings (13 atoms, 648 k-points, spin-polarised): 9.4 min on 8 vCPUs (Intel Xeon).", "UppASD, classical Heisenberg Monte Carlo temperature scan with the model's ground state and spin waves (5 spins and 3,718 couplings per cell, supercells of some thousands of spins): 6.6 min on 4 vCPUs (AMD EPYC).", "Together these used 1.7 vCPU-hours."]}}